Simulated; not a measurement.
{"formula": "C7H4BClF3KO", "space_group": "P2_1/c", "property": "electric field gradients and quadrupole couplings", "method": {"name": "r²SCAN+rVV10", "program": "dft", "known_error": "In our tests on 74 crystals, 83 quadrupole couplings of various elements lay typically 10% from the measured ones, and within 25% four times in five, though small ones can be far off."}, "notes": ["The gradients are for atoms at rest. Vzz is the tensor's principal value of largest size. A coupling is the size of eQVzz/h, for the isotope's tabulated quadrupole moment Q (Stone, IAEA, INDC(NDS)-0833, 2021). A site's number counts its element's sites in the structure's order.", "Our tests had no ²H. Where water or a CH₃, NH₃ or NH₄ group turns, a measured coupling is an average, and can be far smaller.", "The remaining notes are on the crystal's structure and ground state.", "The gap in r²SCAN+rVV10 is typically 20 to 30% too narrow, by our tests."], "caution": "Some of these results are doubtful; see the notes after them.", "structure": {"cell": {"a": 17.894, "b": 6.761, "c": 7.215, "beta": 91.38}, "sites": [["K", "4e", 0.0675, 0.1152, 0.3581], ["H", "4e", 0.1937, 0.1809, 0.7345], ["H", "4e", 0.3042, 0.105, 0.2372], ["H", "4e", 0.3255, 0.6981, 0.9477], ["H", "4e", 0.4382, 0.5864, 0.4492], ["B", "4e", 0.1019, 0.5943, 0.3718], ["C", "4e", 0.1837, 0.6999, 0.3555], ["C", "4e", 0.2466, 0.1215, 0.7844], ["C", "4e", 0.2516, 0.575, 0.344], ["C", "4e", 0.309, 0.2573, 0.2821], ["C", "4e", 0.3215, 0.6499, 0.4003], ["C", "4e", 0.3772, 0.1656, 0.8432], ["C", "4e", 0.3844, 0.5303, 0.4013], ["O", "4e", 0.1897, 0.6185, 0.8665], ["Cl", "4e", 0.4544, 0.1793, 0.3522], ["F", "4e", 0.045, 0.7343, 0.4037], ["F", "4e", 0.0789, 0.0138, 0.71], ["F", "4e", 0.103, 0.043, 1.02]], "relaxed_in": "r²SCAN+rVV10", "starting_structure": "a measured one from the Crystallography Open Database"}, "values": {"sites": {"K": {"Vzz_1e21_V_per_m2": 1.73, "asymmetry": 0.96, "isotope": "39K", "quadrupole_coupling_size_MHz": 2.53, "highest_NQR_line_MHz": 1.44}, "H1": {"Vzz_1e21_V_per_m2": 2.96, "asymmetry": 0.05, "isotope": "2H", "quadrupole_coupling_size_MHz": 0.204, "highest_NQR_line_MHz": 0.156}, "H2": {"Vzz_1e21_V_per_m2": 2.86, "asymmetry": 0.07, "isotope": "2H", "quadrupole_coupling_size_MHz": 0.197, "highest_NQR_line_MHz": 0.151}, "H3": {"Vzz_1e21_V_per_m2": 2.84, "asymmetry": 0.04, "isotope": "2H", "quadrupole_coupling_size_MHz": 0.196, "highest_NQR_line_MHz": 0.149}, "H4": {"Vzz_1e21_V_per_m2": 2.85, "asymmetry": 0.07, "isotope": "2H", "quadrupole_coupling_size_MHz": 0.197, "highest_NQR_line_MHz": 0.151}, "B": {"Vzz_1e21_V_per_m2": -1.69, "asymmetry": 0.09, "isotope": "11B", "quadrupole_coupling_size_MHz": 1.66, "highest_NQR_line_MHz": 0.829}, "C1": {"Vzz_1e21_V_per_m2": 5.92, "asymmetry": 0.51}, "C2": {"Vzz_1e21_V_per_m2": 3.18, "asymmetry": 0.14}, "C3": {"Vzz_1e21_V_per_m2": 2.54, "asymmetry": 0.14}, "C4": {"Vzz_1e21_V_per_m2": 2.69, "asymmetry": 0.26}, "C5": {"Vzz_1e21_V_per_m2": 3.4, "asymmetry": 0.04}, "C6": {"Vzz_1e21_V_per_m2": -3.78, "asymmetry": 0.47}, "C7": {"Vzz_1e21_V_per_m2": 2.63, "asymmetry": 0.3}, "O": {"Vzz_1e21_V_per_m2": -18.7, "asymmetry": 0.31, "isotope": "17O", "quadrupole_coupling_size_MHz": 11.6, "highest_NQR_line_MHz": 3.41}, "Cl": {"Vzz_1e21_V_per_m2": 34.6, "asymmetry": 0.14, "Vzz_axis": "towards a neighbouring C", "isotope": "35Cl", "quadrupole_coupling_size_MHz": 68.3, "highest_NQR_line_MHz": 34.3}, "F1": {"Vzz_1e21_V_per_m2": 14.1, "asymmetry": 0.06}, "F2": {"Vzz_1e21_V_per_m2": 14.0, "asymmetry": 0.06}, "F3": {"Vzz_1e21_V_per_m2": 14.2, "asymmetry": 0.1}}}, "ground_state": {"method": "r²SCAN+rVV10", "program": "dft", "energy_above_hull_meV_per_atom": 260, "magnetic_order": "none"}, "notes_on_the_results": {"notes": ["Among the atoms of Cl, Vzz lies along 2 different directions.", "By Löwdin's projections, Cl's p orbital along the axis of Vzz holds 1.28 electrons, and the two across it 1.93 each on average. These counts move charge from anions to cations, so they compare only between sites with like neighbours, and to about 0.03 electron. In our tests such counts followed large changes of a gradient, but not always those of about 10%.", "Where the asymmetry is near 1, Vzz's sign and axis say little."]}, "run_times": {"this_property": ["r²SCAN+rVV10 single point with electric field gradients (72 atoms, 50 k-points): 31 s on 16 vCPUs (AMD EPYC).", "r²SCAN+rVV10 single point (72 atoms, 50 k-points): 53 s on 16 vCPUs (AMD EPYC).", "Together these used 22 vCPU-minutes."]}}